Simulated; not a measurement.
{"formula": "CaYCuAs2", "space_group": "P6_3mc", "property": "plasma frequency and Fermi velocity", "method": {"name": "r²SCAN", "program": "The DFT code and BoltzTraP2 26.3.1", "known_error": "In our tests on 28 metals, its plasma frequencies missed the measured ones by 13% in the median and were mostly too high, most of all in the magnets Fe and FeSn, at 1.7 and 2.6 times the measured."}, "caution": "Some of these results are doubtful; see the notes after them.", "structure": {"cell": {"a": 4.164, "c": 14.595}, "sites": [["Ca", "2b", "1/3", "2/3", 0], ["Y", "2b", "1/3", "2/3", 0.2782], ["Cu", "2a", 0, 0, 0.1464], ["As", "2a", 0, 0, 0.3829], ["As", "2b", "1/3", "2/3", 0.6425]], "relaxed_in": "r²SCAN", "starting_structure": "a calculated one, made by putting other elements into a structure from the Materials Project or the Crystallography Open Database and relaxing it with the learned potential PET-OMat"}, "values": {"plasma_frequency_eV": null, "rms_fermi_velocity_1e5_m_per_s": null, "resistivity_times_mean_free_path_1e-16_ohm_m2": null}, "ground_state": {"method": "r²SCAN", "program": "dft", "energy_above_hull_meV_per_atom": 25, "magnetic_order": "none"}, "notes_on_the_results": {"notes": ["BoltzTraP2 interpolated the bands from 208 irreducible k-points. The sums over the Fermi surface are at 300 K, without spin–orbit coupling. The plasma frequency is Drude's, unscreened. All electrons are taken to have one mean free path λ, which isn't calculated. Correlations that make electrons heavier are left out. The figures below failed a check, so they are only a guide, and aren't given as values.", "The plasma frequency is 0.35 eV in the ab plane and 0.19 along c, with a root mean square of 0.31. The root-mean-square velocity is 2.40 × 10⁵ m/s. On their own k-mesh, these sums have 0.014 states per eV and atom at the Fermi level.", "The resistivity times λ is 1200 × 10⁻¹⁶ Ω m² in the ab plane and 2600 along c, with a harmonic mean of 1500. A product of over 999 isn't given as a value, since it is only rough, and the k-mesh's noise can make it far too low.", "With under 0.02 states per eV and atom at the Fermi level the sums are unsure, since the k-meshes may miss or misjudge such small pockets of carriers. The valence and conduction bands overlap by next to nothing, if at all, so the number of carriers depends strongly on the temperature.", "A plasma frequency under 0.2 eV may be mostly the k-mesh's noise.", "The remaining notes are on the crystal's structure and ground state.", "The ground state's bands, in r²SCAN, touch or overlap only slightly, and that functional can close a real gap."]}, "run_times": {"this_property": ["r²SCAN single point with band energies (10 atoms, 300 k-points, bands at 48 k-points): 32 s on 4 vCPUs (AMD EPYC).", "r²SCAN single point with band energies, 4 runs (10 atoms, 300 k-points): from 15 s (bands at 90 k-points) to 40 s (bands at 320 k-points) on 16 vCPUs (AMD EPYC), summing to 2.0 min.", "BoltzTraP2, band interpolation and Boltzmann transport, 3 runs (10 atoms, 6 bands): from 2 s (48 irreducible k-points) to 2 s (208 irreducible k-points) on 4 vCPUs (AMD EPYC), summing to 6 s.", "Together these used 34 vCPU-minutes."]}}